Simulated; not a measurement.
{"formula": "Sb2S3", "space_group": "R-3m", "property": "Mössbauer parameters", "of": {"nucleus": "121Sb"}, "method": {"name": "r²SCAN+rVV10", "program": "dft", "known_error": "In our tests its isomer shifts missed 16 measured ones by 0.5 mm/s on average, and its quadrupole couplings missed 83 measured ones of various elements, three of them Sb's, by 10% in the median."}, "notes": ["The parameters are for atoms at rest. Velocities are for the γ ray of 37.13 keV. The coupling is eQVzz, for the ground level's tabulated quadrupole moment Q of −543 mb (Stone, IAEA, INDC(NDS)-0833, 2021).", "The isomer shift is against InSb, from the density at the nucleus by a straight line that is fitted to the measured shifts of 16 sites. In our tests that line put InSb itself at +0.47 mm/s, and not at zero. How well it ranks similar crystals hasn't been tested.", "Spin–orbit coupling is left out, which can move the gradients at and beside Sb. In our tests it moved some heavy elements' by next to nothing, and Bi's in Bi₂Se₃ by over half.", "The remaining notes are on the crystal's structure and ground state.", "Without spin–orbit coupling, a narrow gap in r²SCAN+rVV10 of a compound of Sb, Te, Hg or Tl can be too wide as well as too narrow."], "caution": "The crystal's structure or ground state is in some doubt; see the notes after the results.", "structure": {"cell": {"a": 3.891, "c": 27.869}, "sites": [["Sb", "6c", 0, 0, 0.3983], ["S", "3a", 0, 0, 0], ["S", "6c", 0, 0, 0.2172]], "relaxed_in": "r²SCAN+rVV10", "starting_structure": "a calculated one from the Alexandria database"}, "values": {"sites": {"Sb": {"isomer_shift_mm_per_s": -7.97, "quadrupole_coupling_mm_per_s": 0.39, "Vzz_1e21_V_per_m2": -0.9, "asymmetry": 0, "Vzz_axis": "along c"}}}, "ground_state": {"method": "r²SCAN+rVV10", "program": "dft", "energy_above_hull_meV_per_atom": 76, "magnetic_order": "none"}, "notes_on_the_results": {"notes": ["By Löwdin's projections, Sb's valence shell holds 1.93 s and 2.33 p electrons, of which the p orbital along the axis of Vzz holds 0.78 electrons, and the two across it 0.77 each on average. These counts move charge from anions to cations, so they compare only between sites with like neighbours, and to about 0.03 electron. In our tests an imbalance of under 0.2 electron followed the gradient poorly. In a few test crystals an s electron was worth about −19 mm/s of shift, and a p electron +1.", "The remaining notes are on the crystal's structure and ground state.", "The crystal lies 76 meV per atom above another structure of this formula, one from the Materials Project in space group Pnma, whose strongest bonds, judged by their lengths, form chains."]}, "run_times": {"this_property": ["r²SCAN+rVV10 single point with electric field gradients (5 atoms, 432 k-points): 8 s on 4 vCPUs (AMD EPYC).", "r²SCAN+rVV10 single point (5 atoms, 432 k-points): 9 s on 4 vCPUs (AMD EPYC).", "Together these used 68 vCPU-seconds."]}}